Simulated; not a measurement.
{"formula": "LiNbCl6", "space_group": "R-3", "property": "point defect", "of": {"defect": "W on Nb's site"}, "method": {"name": "r²SCAN+rVV10 supercell at one k-point, searched from several starting structures in PBEsol, corrected for its size, and set against HSE06's band edges", "program": "VASP 6.6.1, with our DFT code for the band edges and the permittivity, and pydefect 0.10.1 for the correction"}, "notes": ["Charges from +1 to −3 were calculated, in a supercell of 48 atoms whose images lie 10.9 Å apart. There, at one mean-value k-point, away from Γ, VASP relaxed 17 defect structures with PBEsol, and then, with r²SCAN+rVV10, the best at each charge that the defect held. A relaxation stops, often at its first step in the second functional, once it is predicted to gain under 4 meV more in the first or 8 meV in the second, and that gain is counted. One that runs out of steps may have up to 50 meV left. The size correction (after Kumagai and Oba) uses a static permittivity of 13.7 to 18.7 by axis.", "Where W has a partly filled d or f shell, its levels are less sure, since r²SCAN misplaces such a shell.", "The remaining notes are on the crystal's structure and ground state.", "The gap of a halide in r²SCAN+rVV10 is typically 25 to 35% too narrow, by our tests."], "caution": "Some of these results are doubtful; see the notes after them.", "structure": {"cell": {"a": 6.137, "c": 16.871}, "sites": [["Li", "3a", 0, 0, 0], ["Nb", "3b", 0, 0, 0.5], ["Cl", "18f", 0, 0.3153, 0.5805]], "relaxed_in": "r²SCAN+rVV10", "starting_structure": "a calculated one from the Alexandria database"}, "values": {"host_band_gap_eV": 3.13, "stable_charges": [1, 0, -1], "transition_levels": [{"charges": "+1/0", "above_valence_band_eV": 2.08, "below_conduction_band_eV": 1.04}, {"charges": "0/-1", "above_valence_band_eV": 2.84, "below_conduction_band_eV": 0.29}], "formation_energy_with_fermi_level_at_valence_band_top_eV": {"+1": -2.02, "0": 0.07, "-1": 2.91}, "formation_energy_with_fermi_level_in_mid_gap_eV": -0.45, "growth_for_these_energies": {"favours_the_defect": "most", "chemical_potentials_from_elements_at_0_K_eV": {"W": -0.77, "Nb": -3.47}, "in_equilibrium_with": ["the phases into which the crystal would decompose, in its place", "Cl₂ gas at 1000 K and 1 bar", "solid NbCl₅ from the Materials Project", "solid WCl₄ from the Materials Project"]}, "unpaired_electrons": {"+1": 0, "0": 1, "-1": 2}, "capture_of_a_carrier": {"charge_before": 0, "captures": "hole", "zero_phonon_line_eV": 2.08, "relaxation_energy_eV": 0.54, "mean_phonon_energy_meV": 38, "huang_rhys_factor": 14.3, "classical_barrier_to_nonradiative_capture_eV": 1.1, "emission_peak_if_radiative_eV": 1.54, "emission_width_at_300_K_eV": 0.43}}, "ground_state": {"method": "r²SCAN+rVV10", "program": "our DFT code", "energy_above_hull_meV_per_atom": 21, "magnetic_order": "none"}, "notes_on_the_results": {"notes": ["The perfect crystal gains by a distortion that a defect or a carrier set off in another calculation, so it is probably unstable at 0 K, and these numbers are for the undistorted form.", "Aligned by the mean electrostatic potential, HSE06's valence-band top lies 0.51 eV below r²SCAN+rVV10's, and its conduction-band bottom 0.28 eV above r²SCAN+rVV10's, whose gap is 2.33 eV with the supercell's settings. Unless it is said below, a deep level stays put while those edges move, so its depth changes by that edge's shift.", "At a charge of +1, it has 6 Cl at 2.28 Å, where Nb had 6 Cl at 2.36 Å. At a charge of 0, with one unpaired electron and 89% of the atoms' spin on one W, it has 6 Cl at 2.33 Å, where Nb had 6 Cl at 2.36 Å. At a charge of −1, with two unpaired electrons and 73% of the atoms' spin on one W, it has 6 Cl at 2.36 Å, where Nb had 6 Cl at 2.36 Å.", "These energies put the crystal 21 meV per atom above its competing phases of other formulas, which is within the functional's error, so it is taken as level with them, which narrows the chemical potentials' range or fixes them.", "At a charge of 0 the defect can capture a hole from the valence-band top, which frees 2.08 eV. The atoms then move, by 2.4 amu^½ Å in mass-weighted distance, and give 0.54 eV to phonons, so the emission peaks at 1.54 eV. Of that relaxation, 0.32 eV is the correction for the cell's size, mostly for the ions' polarisation beyond it. The motion and its forces are only those within the cell. By the forces that set off that motion, the phonons' mean energy is 38 meV, and so the Huang–Rhys factor is 14. That makes the band 0.34 eV wide at half its height in the cold, and 0.43 eV at 300 K. The two states' parabolas cross 1.1 eV up, which is the classical barrier to capture without light. Any error in HSE06's gap passes into these energies. Stiff modes rule the phonons' mean energy, so the Huang–Rhys factor is a lower bound. The hole is taken from its band's edge, though by this method it first traps itself in this crystal, by 0.72 eV, which would lower the zero-phonon line by as much. In our tests in GaN, this method's emission peaks were 0.15 to 0.9 eV too low.", "With the Fermi level at the valence-band top, the formation energy is 10.75 eV at a charge of −3. By these runs that charge is never stable, and in a larger cell the defect may not keep it.", "Cl₂ is taken as no richer than at 1000 K and 1 bar, and all else is at 0 K. With the Fermi level less than 2.02 eV above the valence-band top, or less than 0.22 eV below the conduction-band bottom, its energy is below zero, so it would form until it had pushed the Fermi level back.", "By this method, the last electron at a charge of −1 is bound hardly more deeply, if at all, than one that traps itself in the perfect crystal, which gains 0.26 eV with its self-interaction avoided. So it may belong or pass to the host, and that charge may not be stable. Each charge's spin was chosen at a k-point that splits degenerate levels, and in PBEsol unless another came close there, so a higher one may be the true one. Only the nearest neighbours are listed, so longer bonds may be left out. HSE06 often makes so wide a gap too narrow, by a few tenths of an eV or, in the widest, by over 2 eV, so levels may lie further from one edge or both than is given, and one just inside the true gap may be missed. The edges' error also passes into the formation energies of charged states, and of those with a shallow or localised carrier."], "on_the_method": {"known_error": "Twenty donors' levels were 0.15 eV from measured ones on average, but the seven deeper than 0.1 eV were 0.4 off and the worst 1.4; formation energies were 0.5 eV off for Schottky and Frenkel pairs, nearly all in halides, and a like calculation of neutral oxygen vacancies was 0.8 eV off."}}, "run_times": {"this_property": ["Our DFT code, r²SCAN single point, 2 runs (8 atoms): 3 s (4×4×4 k-mesh) and 5 s (6×6×6 k-mesh) on 4 vCPUs (Intel Xeon).", "Our DFT code, r²SCAN single point with band energies, 4 runs (8 atoms): from 4 s (4×4×4 k-mesh, bands at 26 k-points) to 5 s (4×4×4 k-mesh, bands at 30 k-points) on 4 vCPUs (Intel Xeon), summing to 18 s.", "Our DFT code, HSE06 single point with band energies (8 atoms, 4×4×4 k-mesh, bands at 3 k-points): 22 s on 16 vCPUs (AMD EPYC).", "Our DFT code, r²SCAN DFPT Γ-point phonons, permittivity and Born charges with their ground state (8 atoms, 98 k-points, further k-points of its own for the field's response): 18 s on 16 vCPUs (AMD EPYC).", "pydefect, finite-size charge corrections, 21 runs: 2 to 3 s each on 4 vCPUs (AMD EPYC), summing to 49 s.", "Its runs, timed or not, include those on the perfect crystal, and any on an element, but not those behind its hull of competing phases."]}}